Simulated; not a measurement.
{"formula": "LaFeO3", "space_group": "Pnma", "property": "core-level shift in X-ray photoemission", "of": {"line": "O 1s", "reference": "IrO₂, in space group 136"}, "method": {"name": "r²SCAN without a U or spin–orbit coupling, with a core electron taken out of one atom in a supercell of 80 atoms, and the valence electrons relaxed (ΔSCF). Our own script subtracts the reference crystal's result", "program": "VASP 6.6.1, with our DFT code and pydefect 0.10.1 for a charged supercell's images", "known_error": "Our only tests on magnets were ten lines of Fe, Co, Ni, NiO, Co₃Sn₂S₂, CuBi₂O₄ and VN (to which r²SCAN gives moments), of which divalent Cu's lay 1.5 eV below the measured one, and the others from 0.7 below to 0.4 above, while in ionic oxides without moments most lines were about 1 eV too high."}, "notes": ["The spins were started in the crystal's antiferromagnetic order, but without its U. The reference, IrO₂, is calculated with no moments allowed, so any shift includes what the moments themselves do.", "The hole leaves the supercell charged. The screening part includes a correction of +0.31 eV for its periodic images, with the electrons' permittivity of 6.7 to 6.8 that our DFT code gives in PBEsol+U.", "Counted from the valence band's top, as the known error's measurements of such crystals are too, a shift tells as much of that top as of the atom's charge. Counted from the Fermi level, as most spectra are, the line would lie higher by up to that top's real distance from the conduction band. The top is r²SCAN's, whose error differs between kinds of state, so a small shift between two crystals with unlike tops may be the functional's.", "A positive shift is a higher binding energy than the reference's. The initial-state part is from the level's depth in the ground state, and the screening part is positive where the hole is screened less well than in the reference. Satellites, vibrations and surfaces are left out.", "The level's depth is from the crystal's own cell, and the screening part from two runs of the supercell with the same settings, with the hole and without. There the hole's atom is a species of its own, and the others may have softer PAW files.", "The reference was calculated at its measured structure.", "The remaining notes are on the crystal's structure and ground state.", "In our tests on oxides, the gap in r²SCAN with a U missed measured ones by 0.5 eV on average, and was about as often too wide as too narrow.", "r²SCAN+U can choose the wrong magnetic order, or give one to a crystal that really has none."], "caution": "Some of these results are doubtful; see the notes after them.", "structure": {"cell": {"a": 5.588, "b": 7.869, "c": 5.557}, "sites": [["La", "4c", 0.0328, 0.25, 0.4928], ["Fe", "4a", 0, 0, 0], ["O", "4c", 0.4838, 0.25, 0.5769], ["O", "8d", 0.2154, 0.541, 0.716]], "relaxed_in": "r²SCAN+U (U = 2.5 eV on Fe)", "starting_structure": "a measured one from the Crystallography Open Database"}, "values": {"binding_energy_shift_eV": null, "counted_from": "the valence band's top", "reference_counted_from": "the Fermi level"}, "ground_state": {"method": "r²SCAN+U", "program": "our DFT code", "energy_above_hull_meV_per_atom": 0, "magnetic_order": "antiferromagnetic"}, "notes_on_the_results": {"notes": ["Without any hole, VASP's electrons ended with other moments, and so not in the crystal's own state. These numbers are that other state's, and aren't counted as this crystal's values.", "These are the figures that aren't counted. O1: 529.13 eV, which is 0.87 lower than in IrO₂: −1.79 from the level's depth in the ground state, and +0.91 from the screening of the hole. O2: 529.11 eV, which is 0.89 lower than in IrO₂: −1.79 from the level's depth in the ground state, and +0.91 from the screening of the hole. Their mean over the atoms is 529.12 eV, which is 0.88 lower than in IrO₂: −1.79 from the level's depth in the ground state, and +0.91 from the screening of the hole."]}, "run_times": {"this_property": ["Our DFT code, PBEsol+U DFPT permittivity and Born charges with their ground state (20 atoms, 150 k-points, 600-point k-mesh for the field's response in a reduced basis, spin-polarised): 6.4 min on 32 vCPUs (AMD EPYC).", "pydefect, image-charge correction: 2 s on 4 vCPUs (AMD EPYC).", "Its runs, timed or not, include those on its reference."]}}